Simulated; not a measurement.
{"series": "A film of a wurtzite-type crystal (0001), 8 cation planes thick, at the polar bulk's lattice, between C-ended TaC(111) electrodes", "what_changes": "the film", "about": "These values are gathered from the members' own records, and the series may have further members that aren't given here. A pair of members is compared in the methods that have both. The methods disagree on it if two put it in opposite orders, each by more than any stated margin, and it's otherwise too close to tell if one is within that margin. Signs are counted likewise. A percentage is null where the mean size is within the margin. Agreement between methods doesn't show that they're right.", "quantities": [{"quantity": "the electron barrier with the polarisation pointing away from the electrode, where HSE06 was also run in the whole stack, in eV", "methods_and_checks": ["Each is a shorted, periodic stack at 0 K, relaxed in r²SCAN+rVV10 in VASP from one domain, with interfaces that the learned potential PET-MAD proposed. The other methods are single points on that structure. The electrodes are strained onto the film, by amounts and in cells that can differ between members. An alloy is one ordered arrangement. A stack with an electrode of pure Fe, Co or Ni has collinear spin, and any other has no spin, even if it's magnetic. A barrier is the distance from the Fermi level to the film's band edge, extrapolated to its outermost cations along the straight line of the electrostatic potential at its middle's atoms, whose slope is the field. In a polar (001) fluorite that line is fitted with a tail from each face, which falls to 31% a plane, so its field is the one that the middle would have without the faces' distortions. The values with HSE06's edges are r²SCAN+rVV10's, moved by HSE06's shift of the edge in the film's bulk, so for one bulk their changes are r²SCAN+rVV10's own. These ideal interfaces miss our marks against measured ones, which are rough, oxidised and full of defects. Our 52 barriers with HSE06's edges are a mean of 0.6 eV (28%) off, counting three that we couldn't calculate as wholly wrong, and their changes between electrodes 0.47 eV (94%), with 71% of signs right. In GaN the Fermi level always came out too near the valence band, by up to 1.2 eV. In our own tests, HSE06 in the whole stack differed from its edges alone by a mean of 0.15 eV, and by up to 0.7 (25%). An electrode twice as thick moved two stacks' barriers by up to 0.07 eV (3%), and Quantum ESPRESSO matched VASP's PBEsol barriers to a mean of 0.01 eV (under 1%). Faces of nearly the same energy can have very different barriers, and the search can miss a lower one. Between HfO₂, Hf₀.₅Zr₀.₅O₂ and ZrO₂ on one electrode, beyond the usual shift between those films, 30% of the barriers differed by over 0.25 eV (14% of their mean), and the worst by 2.5 eV, which can reverse the change on switching. So such a difference may come from the face that was found, and not from the film or electrode."], "members": [{"member": "AlN", "note": "Its cell has 8 Å², with an electrode strained by up to 2%.", "HSE06's edges on r²SCAN+rVV10's line-up": 1.75, "HSE06 in the whole stack": 2.0}, {"member": "Al₀.₆₇Sc₀.₃₃N", "note": "Its cell has 28 Å², with an electrode strained by up to 4%.", "HSE06's edges on r²SCAN+rVV10's line-up": 2.12, "HSE06 in the whole stack": 2.37}], "agreement": {"margin": 0.05, "HSE06 in the whole stack against HSE06's edges on r²SCAN+rVV10's line-up": {"on_each_member's_sign": {"agree": 2, "disagree": 0}, "on_each_pair's_order": {"agree": 1, "disagree": 0}, "mean_difference": 0.25, "mean_absolute_difference_as_percent_of_the_mean_size": 12.9, "mean_absolute_difference_in_changes_between_members_as_percent_of_their_mean_size": 0.0}}}, {"quantity": "the electron barrier with the polarisation pointing towards the electrode, where HSE06 was also run in the whole stack, in eV", "methods_and_checks": ["Each is a shorted, periodic stack at 0 K, relaxed in r²SCAN+rVV10 in VASP from one domain, with interfaces that the learned potential PET-MAD proposed. The other methods are single points on that structure. The electrodes are strained onto the film, by amounts and in cells that can differ between members. An alloy is one ordered arrangement. A stack with an electrode of pure Fe, Co or Ni has collinear spin, and any other has no spin, even if it's magnetic. A barrier is the distance from the Fermi level to the film's band edge, extrapolated to its outermost cations along the straight line of the electrostatic potential at its middle's atoms, whose slope is the field. In a polar (001) fluorite that line is fitted with a tail from each face, which falls to 31% a plane, so its field is the one that the middle would have without the faces' distortions. The values with HSE06's edges are r²SCAN+rVV10's, moved by HSE06's shift of the edge in the film's bulk, so for one bulk their changes are r²SCAN+rVV10's own. These ideal interfaces miss our marks against measured ones, which are rough, oxidised and full of defects. Our 52 barriers with HSE06's edges are a mean of 0.6 eV (28%) off, counting three that we couldn't calculate as wholly wrong, and their changes between electrodes 0.47 eV (94%), with 71% of signs right. In GaN the Fermi level always came out too near the valence band, by up to 1.2 eV. In our own tests, HSE06 in the whole stack differed from its edges alone by a mean of 0.15 eV, and by up to 0.7 (25%). An electrode twice as thick moved two stacks' barriers by up to 0.07 eV (3%), and Quantum ESPRESSO matched VASP's PBEsol barriers to a mean of 0.01 eV (under 1%). Faces of nearly the same energy can have very different barriers, and the search can miss a lower one. Between HfO₂, Hf₀.₅Zr₀.₅O₂ and ZrO₂ on one electrode, beyond the usual shift between those films, 30% of the barriers differed by over 0.25 eV (14% of their mean), and the worst by 2.5 eV, which can reverse the change on switching. So such a difference may come from the face that was found, and not from the film or electrode."], "members": [{"member": "AlN", "note": "Its cell has 8 Å², with an electrode strained by up to 2%.", "HSE06's edges on r²SCAN+rVV10's line-up": 3.43, "HSE06 in the whole stack": 3.68}, {"member": "Al₀.₆₇Sc₀.₃₃N", "note": "Its cell has 28 Å², with an electrode strained by up to 4%.", "HSE06's edges on r²SCAN+rVV10's line-up": 2.54, "HSE06 in the whole stack": 2.78}], "agreement": {"margin": 0.05, "HSE06 in the whole stack against HSE06's edges on r²SCAN+rVV10's line-up": {"on_each_member's_sign": {"agree": 2, "disagree": 0}, "on_each_pair's_order": {"agree": 1, "disagree": 0}, "mean_difference": 0.245, "mean_absolute_difference_as_percent_of_the_mean_size": 8.2, "mean_absolute_difference_in_changes_between_members_as_percent_of_their_mean_size": 1.1}}}, {"quantity": "the electron barrier at the top electrode, with the polarisation pointing towards it, with HSE06's band edges, in eV", "methods_and_checks": ["Each is a shorted, periodic stack at 0 K, relaxed in r²SCAN+rVV10 in VASP from one domain, with interfaces that the learned potential PET-MAD proposed. The other methods are single points on that structure. The electrodes are strained onto the film, by amounts and in cells that can differ between members. An alloy is one ordered arrangement. A stack with an electrode of pure Fe, Co or Ni has collinear spin, and any other has no spin, even if it's magnetic. A barrier is the distance from the Fermi level to the film's band edge, extrapolated to its outermost cations along the straight line of the electrostatic potential at its middle's atoms, whose slope is the field. In a polar (001) fluorite that line is fitted with a tail from each face, which falls to 31% a plane, so its field is the one that the middle would have without the faces' distortions. The values with HSE06's edges are r²SCAN+rVV10's, moved by HSE06's shift of the edge in the film's bulk, so for one bulk their changes are r²SCAN+rVV10's own. These ideal interfaces miss our marks against measured ones, which are rough, oxidised and full of defects. Our 52 barriers with HSE06's edges are a mean of 0.6 eV (28%) off, counting three that we couldn't calculate as wholly wrong, and their changes between electrodes 0.47 eV (94%), with 71% of signs right. In GaN the Fermi level always came out too near the valence band, by up to 1.2 eV. In our own tests, HSE06 in the whole stack differed from its edges alone by a mean of 0.15 eV, and by up to 0.7 (25%). An electrode twice as thick moved two stacks' barriers by up to 0.07 eV (3%), and Quantum ESPRESSO matched VASP's PBEsol barriers to a mean of 0.01 eV (under 1%). Faces of nearly the same energy can have very different barriers, and the search can miss a lower one. Between HfO₂, Hf₀.₅Zr₀.₅O₂ and ZrO₂ on one electrode, beyond the usual shift between those films, 30% of the barriers differed by over 0.25 eV (14% of their mean), and the worst by 2.5 eV, which can reverse the change on switching. So such a difference may come from the face that was found, and not from the film or electrode."], "members": [{"member": "AlN", "note": "Its cell has 8 Å², with an electrode strained by up to 2%.", "HSE06's edges on r²SCAN+rVV10's line-up": 3.43}, {"member": "Al₀.₆₇Sc₀.₃₃N", "note": "Its cell has 28 Å², with an electrode strained by up to 4%.", "HSE06's edges on r²SCAN+rVV10's line-up": 2.54}, {"member": "Al₀.₇₅Sc₀.₂₅N", "note": "Its cell has 36 Å², with an electrode strained by up to 3%.", "HSE06's edges on r²SCAN+rVV10's line-up": 3.21}, {"member": "Al₀.₇₅Y₀.₂₅N", "note": "Its cell has 37 Å², with an electrode strained by up to 6%.", "HSE06's edges on r²SCAN+rVV10's line-up": 2.21}, {"member": "GaN", "note": "Its cell has 9 Å², with an electrode strained by up to 1%. ", "HSE06's edges on r²SCAN+rVV10's line-up": 1.95}, {"member": "Ga₀.₆₇Sc₀.₃₃N", "note": "Its cell has 28 Å², with an electrode strained by up to 5%.", "HSE06's edges on r²SCAN+rVV10's line-up": 2.55}, {"member": "ZnO", "note": "Its cell has 9 Å², with an electrode strained by up to 2%. It has doubts on the k-mesh. ", "HSE06's edges on r²SCAN+rVV10's line-up": 1.07}, {"member": "Zn₀.₆₇Mg₀.₃₃O", "note": "Its cell has 27 Å², with an electrode strained by up to 3%. It has doubts on the k-mesh and carriers that may spill into the film in r²SCAN+rVV10.", "HSE06's edges on r²SCAN+rVV10's line-up": 1.55}]}, {"quantity": "the electron barrier at the top electrode, with the polarisation pointing towards it, in eV", "methods_and_checks": ["Each is a shorted, periodic stack at 0 K, relaxed in r²SCAN+rVV10 in VASP from one domain, with interfaces that the learned potential PET-MAD proposed. The other methods are single points on that structure. The electrodes are strained onto the film, by amounts and in cells that can differ between members. An alloy is one ordered arrangement. A stack with an electrode of pure Fe, Co or Ni has collinear spin, and any other has no spin, even if it's magnetic. A barrier is the distance from the Fermi level to the film's band edge, extrapolated to its outermost cations along the straight line of the electrostatic potential at its middle's atoms, whose slope is the field. In a polar (001) fluorite that line is fitted with a tail from each face, which falls to 31% a plane, so its field is the one that the middle would have without the faces' distortions. These ideal interfaces miss our marks against measured ones, which are rough, oxidised and full of defects. Our 52 barriers with HSE06's edges are a mean of 0.6 eV (28%) off, counting three that we couldn't calculate as wholly wrong, and their changes between electrodes 0.47 eV (94%), with 71% of signs right. In GaN the Fermi level always came out too near the valence band, by up to 1.2 eV. In our own tests, HSE06 in the whole stack differed from its edges alone by a mean of 0.15 eV, and by up to 0.7 (25%). An electrode twice as thick moved two stacks' barriers by up to 0.07 eV (3%), and Quantum ESPRESSO matched VASP's PBEsol barriers to a mean of 0.01 eV (under 1%). Faces of nearly the same energy can have very different barriers, and the search can miss a lower one. Between HfO₂, Hf₀.₅Zr₀.₅O₂ and ZrO₂ on one electrode, beyond the usual shift between those films, 30% of the barriers differed by over 0.25 eV (14% of their mean), and the worst by 2.5 eV, which can reverse the change on switching. So such a difference may come from the face that was found, and not from the film or electrode."], "members": [{"member": "AlN", "note": "Its cell has 8 Å², with an electrode strained by up to 2%.", "r²SCAN+rVV10": 3.34, "PBEsol": 2.83, "LDA": 2.92, "RPBE": 2.92, "TASK": 4.22}, {"member": "Al₀.₆₇Sc₀.₃₃N", "note": "Its cell has 28 Å², with an electrode strained by up to 4%.", "r²SCAN+rVV10": 2.21, "PBEsol": 1.83, "LDA": 1.77, "RPBE": 1.96, "TASK": 2.72}, {"member": "Al₀.₇₅Sc₀.₂₅N", "note": "Its cell has 36 Å², with an electrode strained by up to 3%.", "r²SCAN+rVV10": 2.87, "PBEsol": 2.47, "LDA": 2.41, "RPBE": 2.6, "TASK": 3.37}, {"member": "Al₀.₇₅Y₀.₂₅N", "note": "Its cell has 37 Å², with an electrode strained by up to 6%.", "r²SCAN+rVV10": 2.12, "PBEsol": 1.7, "LDA": 1.76, "RPBE": 1.8, "TASK": 2.96}, {"member": "GaN", "note": "Its cell has 9 Å², with an electrode strained by up to 1%. ", "r²SCAN+rVV10": 1.58, "PBEsol": 1.24, "LDA": 1.28, "RPBE": 1.34}, {"member": "Ga₀.₆₇Sc₀.₃₃N", "note": "Its cell has 28 Å², with an electrode strained by up to 5%.", "r²SCAN+rVV10": 2.22, "PBEsol": 1.88, "LDA": 1.91, "RPBE": 2.0}, {"member": "ZnO", "note": "Its cell has 9 Å², with an electrode strained by up to 2%. It has doubts on the k-mesh. ", "r²SCAN+rVV10": 0.62, "PBEsol": 0.25, "LDA": 0.26, "RPBE": 0.44}, {"member": "Zn₀.₆₇Mg₀.₃₃O", "note": "Its cell has 27 Å², with an electrode strained by up to 3%. It has doubts on the k-mesh and carriers that may spill into the film in r²SCAN+rVV10.", "r²SCAN+rVV10": 1.16, "PBEsol": 0.72, "LDA": 0.71, "RPBE": 0.93}], "agreement": {"margin": 0.05, "all methods": {"on_each_member's_sign": {"agree": 8, "disagree": 0}, "on_each_pair's_order": {"agree": 26, "disagree": 1, "too_close_to_tell": 1}}, "PBEsol against r²SCAN+rVV10": {"on_each_member's_sign": {"agree": 8, "disagree": 0}, "on_each_pair's_order": {"agree": 27, "disagree": 0, "too_close_to_tell": 1}, "mean_difference": -0.4, "mean_absolute_difference_as_percent_of_the_mean_size": 19.9, "mean_absolute_difference_in_changes_between_members_as_percent_of_their_mean_size": 6.3}, "LDA against r²SCAN+rVV10": {"on_each_member's_sign": {"agree": 8, "disagree": 0}, "on_each_pair's_order": {"agree": 26, "disagree": 0, "too_close_to_tell": 2}, "mean_difference": -0.388, "mean_absolute_difference_as_percent_of_the_mean_size": 19.2, "mean_absolute_difference_in_changes_between_members_as_percent_of_their_mean_size": 7.2}, "RPBE against r²SCAN+rVV10": {"on_each_member's_sign": {"agree": 8, "disagree": 0}, "on_each_pair's_order": {"agree": 27, "disagree": 0, "too_close_to_tell": 1}, "mean_difference": -0.266, "mean_absolute_difference_as_percent_of_the_mean_size": 13.2, "mean_absolute_difference_in_changes_between_members_as_percent_of_their_mean_size": 7.8}, "TASK against r²SCAN+rVV10": {"on_each_member's_sign": {"agree": 4, "disagree": 0}, "on_each_pair's_order": {"agree": 5, "disagree": 1}, "mean_difference": 0.682, "mean_absolute_difference_as_percent_of_the_mean_size": 25.9, "mean_absolute_difference_in_changes_between_members_as_percent_of_their_mean_size": 34.0}}}, {"quantity": "the electron barrier at the top electrode, with the polarisation pointing away from it, with HSE06's band edges, in eV", "methods_and_checks": ["Each is a shorted, periodic stack at 0 K, relaxed in r²SCAN+rVV10 in VASP from one domain, with interfaces that the learned potential PET-MAD proposed. The other methods are single points on that structure. The electrodes are strained onto the film, by amounts and in cells that can differ between members. An alloy is one ordered arrangement. A stack with an electrode of pure Fe, Co or Ni has collinear spin, and any other has no spin, even if it's magnetic. A barrier is the distance from the Fermi level to the film's band edge, extrapolated to its outermost cations along the straight line of the electrostatic potential at its middle's atoms, whose slope is the field. In a polar (001) fluorite that line is fitted with a tail from each face, which falls to 31% a plane, so its field is the one that the middle would have without the faces' distortions. The values with HSE06's edges are r²SCAN+rVV10's, moved by HSE06's shift of the edge in the film's bulk, so for one bulk their changes are r²SCAN+rVV10's own. These ideal interfaces miss our marks against measured ones, which are rough, oxidised and full of defects. Our 52 barriers with HSE06's edges are a mean of 0.6 eV (28%) off, counting three that we couldn't calculate as wholly wrong, and their changes between electrodes 0.47 eV (94%), with 71% of signs right. In GaN the Fermi level always came out too near the valence band, by up to 1.2 eV. In our own tests, HSE06 in the whole stack differed from its edges alone by a mean of 0.15 eV, and by up to 0.7 (25%). An electrode twice as thick moved two stacks' barriers by up to 0.07 eV (3%), and Quantum ESPRESSO matched VASP's PBEsol barriers to a mean of 0.01 eV (under 1%). Faces of nearly the same energy can have very different barriers, and the search can miss a lower one. Between HfO₂, Hf₀.₅Zr₀.₅O₂ and ZrO₂ on one electrode, beyond the usual shift between those films, 30% of the barriers differed by over 0.25 eV (14% of their mean), and the worst by 2.5 eV, which can reverse the change on switching. So such a difference may come from the face that was found, and not from the film or electrode."], "members": [{"member": "AlN", "note": "Its cell has 8 Å², with an electrode strained by up to 2%.", "HSE06's edges on r²SCAN+rVV10's line-up": 1.75}, {"member": "Al₀.₆₇Sc₀.₃₃N", "note": "Its cell has 28 Å², with an electrode strained by up to 4%.", "HSE06's edges on r²SCAN+rVV10's line-up": 2.12}, {"member": "Al₀.₇₅Sc₀.₂₅N", "note": "Its cell has 36 Å², with an electrode strained by up to 3%.", "HSE06's edges on r²SCAN+rVV10's line-up": 2.45}, {"member": "Al₀.₇₅Y₀.₂₅N", "note": "Its cell has 37 Å², with an electrode strained by up to 6%.", "HSE06's edges on r²SCAN+rVV10's line-up": 1.28}, {"member": "GaN", "note": "Its cell has 9 Å², with an electrode strained by up to 1%. ", "HSE06's edges on r²SCAN+rVV10's line-up": 1.06}, {"member": "Ga₀.₆₇Sc₀.₃₃N", "note": "Its cell has 28 Å², with an electrode strained by up to 5%.", "HSE06's edges on r²SCAN+rVV10's line-up": 2.22}, {"member": "ZnO", "note": "Its cell has 9 Å², with an electrode strained by up to 2%. It has doubts on the k-mesh. ", "HSE06's edges on r²SCAN+rVV10's line-up": -0.81}, {"member": "Zn₀.₆₇Mg₀.₃₃O", "note": "Its cell has 27 Å², with an electrode strained by up to 3%. It has doubts on the k-mesh and carriers that may spill into the film in r²SCAN+rVV10.", "HSE06's edges on r²SCAN+rVV10's line-up": -0.4}]}, {"quantity": "the electron barrier at the top electrode, with the polarisation pointing away from it, in eV", "methods_and_checks": ["Each is a shorted, periodic stack at 0 K, relaxed in r²SCAN+rVV10 in VASP from one domain, with interfaces that the learned potential PET-MAD proposed. The other methods are single points on that structure. The electrodes are strained onto the film, by amounts and in cells that can differ between members. An alloy is one ordered arrangement. A stack with an electrode of pure Fe, Co or Ni has collinear spin, and any other has no spin, even if it's magnetic. A barrier is the distance from the Fermi level to the film's band edge, extrapolated to its outermost cations along the straight line of the electrostatic potential at its middle's atoms, whose slope is the field. In a polar (001) fluorite that line is fitted with a tail from each face, which falls to 31% a plane, so its field is the one that the middle would have without the faces' distortions. These ideal interfaces miss our marks against measured ones, which are rough, oxidised and full of defects. Our 52 barriers with HSE06's edges are a mean of 0.6 eV (28%) off, counting three that we couldn't calculate as wholly wrong, and their changes between electrodes 0.47 eV (94%), with 71% of signs right. In GaN the Fermi level always came out too near the valence band, by up to 1.2 eV. In our own tests, HSE06 in the whole stack differed from its edges alone by a mean of 0.15 eV, and by up to 0.7 (25%). An electrode twice as thick moved two stacks' barriers by up to 0.07 eV (3%), and Quantum ESPRESSO matched VASP's PBEsol barriers to a mean of 0.01 eV (under 1%). Faces of nearly the same energy can have very different barriers, and the search can miss a lower one. Between HfO₂, Hf₀.₅Zr₀.₅O₂ and ZrO₂ on one electrode, beyond the usual shift between those films, 30% of the barriers differed by over 0.25 eV (14% of their mean), and the worst by 2.5 eV, which can reverse the change on switching. So such a difference may come from the face that was found, and not from the film or electrode."], "members": [{"member": "AlN", "note": "Its cell has 8 Å², with an electrode strained by up to 2%.", "r²SCAN+rVV10": 1.66, "PBEsol": 1.26, "LDA": 1.36, "RPBE": 1.32, "TASK": 2.36}, {"member": "Al₀.₆₇Sc₀.₃₃N", "note": "Its cell has 28 Å², with an electrode strained by up to 4%.", "r²SCAN+rVV10": 1.79, "PBEsol": 1.45, "LDA": 1.42, "RPBE": 1.58, "TASK": 2.25}, {"member": "Al₀.₇₅Sc₀.₂₅N", "note": "Its cell has 36 Å², with an electrode strained by up to 3%.", "r²SCAN+rVV10": 2.12, "PBEsol": 1.77, "LDA": 1.73, "RPBE": 1.9, "TASK": 2.53}, {"member": "Al₀.₇₅Y₀.₂₅N", "note": "Its cell has 37 Å², with an electrode strained by up to 6%.", "r²SCAN+rVV10": 1.19, "PBEsol": 0.87, "LDA": 0.94, "RPBE": 0.95, "TASK": 1.9}, {"member": "GaN", "note": "Its cell has 9 Å², with an electrode strained by up to 1%. ", "r²SCAN+rVV10": 0.68, "PBEsol": 0.45, "LDA": 0.52, "RPBE": 0.52}, {"member": "Ga₀.₆₇Sc₀.₃₃N", "note": "Its cell has 28 Å², with an electrode strained by up to 5%.", "r²SCAN+rVV10": 1.89, "PBEsol": 1.59, "LDA": 1.65, "RPBE": 1.7}, {"member": "ZnO", "note": "Its cell has 9 Å², with an electrode strained by up to 2%. It has doubts on the k-mesh. ", "r²SCAN+rVV10": -1.26, "PBEsol": -1.22, "LDA": -1.2, "RPBE": -1.21}, {"member": "Zn₀.₆₇Mg₀.₃₃O", "note": "Its cell has 27 Å², with an electrode strained by up to 3%. It has doubts on the k-mesh and carriers that may spill into the film in r²SCAN+rVV10.", "r²SCAN+rVV10": -0.79, "PBEsol": -0.98, "LDA": -0.97, "RPBE": -0.88}], "agreement": {"margin": 0.05, "all methods": {"on_each_member's_sign": {"agree": 8, "disagree": 0}, "on_each_pair's_order": {"agree": 27, "disagree": 1}}, "PBEsol against r²SCAN+rVV10": {"on_each_member's_sign": {"agree": 8, "disagree": 0}, "on_each_pair's_order": {"agree": 28, "disagree": 0}, "mean_difference": -0.261, "mean_absolute_difference_as_percent_of_the_mean_size": 19.1, "mean_absolute_difference_in_changes_between_members_as_percent_of_their_mean_size": 10.4}, "LDA against r²SCAN+rVV10": {"on_each_member's_sign": {"agree": 8, "disagree": 0}, "on_each_pair's_order": {"agree": 28, "disagree": 0}, "mean_difference": -0.229, "mean_absolute_difference_as_percent_of_the_mean_size": 17.1, "mean_absolute_difference_in_changes_between_members_as_percent_of_their_mean_size": 11.2}, "RPBE against r²SCAN+rVV10": {"on_each_member's_sign": {"agree": 8, "disagree": 0}, "on_each_pair's_order": {"agree": 28, "disagree": 0}, "mean_difference": -0.175, "mean_absolute_difference_as_percent_of_the_mean_size": 13.2, "mean_absolute_difference_in_changes_between_members_as_percent_of_their_mean_size": 9.0}, "TASK against r²SCAN+rVV10": {"on_each_member's_sign": {"agree": 4, "disagree": 0}, "on_each_pair's_order": {"agree": 5, "disagree": 1}, "mean_difference": 0.57, "mean_absolute_difference_as_percent_of_the_mean_size": 33.7, "mean_absolute_difference_in_changes_between_members_as_percent_of_their_mean_size": 39.0}}}, {"quantity": "the upward polarisation in the film's middle, as a share of the bulk's at the same strain, after relaxing from the upward state", "methods_and_checks": ["Each is a shorted, periodic stack at 0 K, relaxed in r²SCAN+rVV10 in VASP from one domain, with interfaces that the learned potential PET-MAD proposed. The other methods are single points on that structure. The electrodes are strained onto the film, by amounts and in cells that can differ between members. An alloy is one ordered arrangement. A stack with an electrode of pure Fe, Co or Ni has collinear spin, and any other has no spin, even if it's magnetic. The barriers' changes on switching also miss our mark. Eight are a mean of 0.7 eV (130%) from measured ones, which is worse than guessing no change. SrRuO₃'s screening length on BaTiO₃ is 2.1 and 3.4 times two measured ones. An electrode twice as thick moved two stacks' changes by 0.05 eV (14 and 10%). Faces of nearly the same energy can have very different barriers, and the search can miss a lower one. Between HfO₂, Hf₀.₅Zr₀.₅O₂ and ZrO₂ on one electrode, beyond the usual shift between those films, 30% of the barriers differed by over 0.25 eV (14% of their mean), and the worst by 2.5 eV, which can reverse the change on switching. So such a difference may come from the face that was found, and not from the film or electrode."], "members": [{"member": "AlN", "note": "Its cell has 8 Å², with an electrode strained by up to 2%.", "r²SCAN+rVV10": 1.03}, {"member": "Al₀.₆₇Sc₀.₃₃N", "note": "Its cell has 28 Å², with an electrode strained by up to 4%.", "r²SCAN+rVV10": 1.02}, {"member": "Al₀.₇₅Sc₀.₂₅N", "note": "Its cell has 36 Å², with an electrode strained by up to 3%.", "r²SCAN+rVV10": 1.03}, {"member": "Al₀.₇₅Y₀.₂₅N", "note": "Its cell has 37 Å², with an electrode strained by up to 6%.", "r²SCAN+rVV10": 1.04}, {"member": "GaN", "note": "Its cell has 9 Å², with an electrode strained by up to 1%. ", "r²SCAN+rVV10": 1.01}, {"member": "Ga₀.₆₇Sc₀.₃₃N", "note": "Its cell has 28 Å², with an electrode strained by up to 5%.", "r²SCAN+rVV10": 1.01}, {"member": "ZnO", "note": "Its cell has 9 Å², with an electrode strained by up to 2%. It has doubts on the k-mesh. ", "r²SCAN+rVV10": 1.06}, {"member": "Zn₀.₆₇Mg₀.₃₃O", "note": "Its cell has 27 Å², with an electrode strained by up to 3%. It has doubts on the k-mesh and carriers that may spill into the film in r²SCAN+rVV10.", "r²SCAN+rVV10": 1.06}]}, {"quantity": "the top electrode's electron barrier with the polarisation pointing away from it, less that with it pointing towards it, in eV", "methods_and_checks": ["Each is a shorted, periodic stack at 0 K, relaxed in r²SCAN+rVV10 in VASP from one domain, with interfaces that the learned potential PET-MAD proposed. The other methods are single points on that structure. The electrodes are strained onto the film, by amounts and in cells that can differ between members. An alloy is one ordered arrangement. A stack with an electrode of pure Fe, Co or Ni has collinear spin, and any other has no spin, even if it's magnetic. A barrier is the distance from the Fermi level to the film's band edge, extrapolated to its outermost cations along the straight line of the electrostatic potential at its middle's atoms, whose slope is the field. In a polar (001) fluorite that line is fitted with a tail from each face, which falls to 31% a plane, so its field is the one that the middle would have without the faces' distortions. A cubic electrode on a perovskite starts from one registry in both polarities, and otherwise each polarity has its own lowest interfaces. A change in their bonding can outweigh the imperfect screening, and reverse the sign. The barriers' changes on switching also miss our mark. Eight are a mean of 0.7 eV (130%) from measured ones, which is worse than guessing no change. SrRuO₃'s screening length on BaTiO₃ is 2.1 and 3.4 times two measured ones. An electrode twice as thick moved two stacks' changes by 0.05 eV (14 and 10%). Faces of nearly the same energy can have very different barriers, and the search can miss a lower one. Between HfO₂, Hf₀.₅Zr₀.₅O₂ and ZrO₂ on one electrode, beyond the usual shift between those films, 30% of the barriers differed by over 0.25 eV (14% of their mean), and the worst by 2.5 eV, which can reverse the change on switching. So such a difference may come from the face that was found, and not from the film or electrode."], "members": [{"member": "AlN", "note": "Its cell has 8 Å², with an electrode strained by up to 2%.", "r²SCAN+rVV10": -1.68, "PBEsol": -1.57, "LDA": -1.55, "RPBE": -1.6, "TASK": -1.86}, {"member": "Al₀.₆₇Sc₀.₃₃N", "note": "Its cell has 28 Å², with an electrode strained by up to 4%.", "r²SCAN+rVV10": -0.42, "PBEsol": -0.37, "LDA": -0.35, "RPBE": -0.37, "TASK": -0.47}, {"member": "Al₀.₇₅Sc₀.₂₅N", "note": "Its cell has 36 Å², with an electrode strained by up to 3%.", "r²SCAN+rVV10": -0.76, "PBEsol": -0.7, "LDA": -0.67, "RPBE": -0.7, "TASK": -0.84}, {"member": "Al₀.₇₅Y₀.₂₅N", "note": "Its cell has 37 Å², with an electrode strained by up to 6%.", "r²SCAN+rVV10": -0.93, "PBEsol": -0.83, "LDA": -0.82, "RPBE": -0.85, "TASK": -1.06}, {"member": "GaN", "note": "Its cell has 9 Å², with an electrode strained by up to 1%. ", "r²SCAN+rVV10": -0.9, "PBEsol": -0.79, "LDA": -0.75, "RPBE": -0.82}, {"member": "Ga₀.₆₇Sc₀.₃₃N", "note": "Its cell has 28 Å², with an electrode strained by up to 5%.", "r²SCAN+rVV10": -0.33, "PBEsol": -0.29, "LDA": -0.27, "RPBE": -0.3}, {"member": "ZnO", "note": "Its cell has 9 Å², with an electrode strained by up to 2%. It has doubts on the k-mesh. ", "r²SCAN+rVV10": -1.88, "PBEsol": -1.47, "LDA": -1.45, "RPBE": -1.65}, {"member": "Zn₀.₆₇Mg₀.₃₃O", "note": "Its cell has 27 Å², with an electrode strained by up to 3%. It has doubts on the k-mesh and carriers that may spill into the film in r²SCAN+rVV10.", "r²SCAN+rVV10": -1.95, "PBEsol": -1.7, "LDA": -1.68, "RPBE": -1.81}], "agreement": {"margin": 0.05, "all methods": {"on_each_member's_sign": {"agree": 8, "disagree": 0}, "on_each_pair's_order": {"agree": 26, "disagree": 1, "too_close_to_tell": 1}}, "PBEsol against r²SCAN+rVV10": {"on_each_member's_sign": {"agree": 8, "disagree": 0}, "on_each_pair's_order": {"agree": 26, "disagree": 1, "too_close_to_tell": 1}, "mean_difference": 0.141, "mean_absolute_difference_as_percent_of_the_mean_size": 12.8, "mean_absolute_difference_in_changes_between_members_as_percent_of_their_mean_size": 17.5}, "LDA against r²SCAN+rVV10": {"on_each_member's_sign": {"agree": 8, "disagree": 0}, "on_each_pair's_order": {"agree": 26, "disagree": 1, "too_close_to_tell": 1}, "mean_difference": 0.164, "mean_absolute_difference_as_percent_of_the_mean_size": 14.8, "mean_absolute_difference_in_changes_between_members_as_percent_of_their_mean_size": 17.7}, "RPBE against r²SCAN+rVV10": {"on_each_member's_sign": {"agree": 8, "disagree": 0}, "on_each_pair's_order": {"agree": 26, "disagree": 0, "too_close_to_tell": 2}, "mean_difference": 0.0938, "mean_absolute_difference_as_percent_of_the_mean_size": 8.5, "mean_absolute_difference_in_changes_between_members_as_percent_of_their_mean_size": 8.9}, "TASK against r²SCAN+rVV10": {"on_each_member's_sign": {"agree": 4, "disagree": 0}, "on_each_pair's_order": {"agree": 6, "disagree": 0}, "mean_difference": -0.11, "mean_absolute_difference_as_percent_of_the_mean_size": 11.6, "mean_absolute_difference_in_changes_between_members_as_percent_of_their_mean_size": 11.1}}}, {"quantity": "the top electrode's effective screening length, in Å", "methods_and_checks": ["Each is a shorted, periodic stack at 0 K, relaxed in r²SCAN+rVV10 in VASP from one domain, with interfaces that the learned potential PET-MAD proposed. The other methods are single points on that structure. The electrodes are strained onto the film, by amounts and in cells that can differ between members. An alloy is one ordered arrangement. A stack with an electrode of pure Fe, Co or Ni has collinear spin, and any other has no spin, even if it's magnetic. A barrier is the distance from the Fermi level to the film's band edge, extrapolated to its outermost cations along the straight line of the electrostatic potential at its middle's atoms, whose slope is the field. In a polar (001) fluorite that line is fitted with a tail from each face, which falls to 31% a plane, so its field is the one that the middle would have without the faces' distortions. The effective screening length is ε₀ times the barrier's change on switching, over the displacement field's. A cubic electrode on a perovskite starts from one registry in both polarities, and otherwise each polarity has its own lowest interfaces. A change in their bonding can outweigh the imperfect screening, and reverse the sign. The barriers' changes on switching also miss our mark. Eight are a mean of 0.7 eV (130%) from measured ones, which is worse than guessing no change. SrRuO₃'s screening length on BaTiO₃ is 2.1 and 3.4 times two measured ones. An electrode twice as thick moved two stacks' changes by 0.05 eV (14 and 10%). Faces of nearly the same energy can have very different barriers, and the search can miss a lower one. Between HfO₂, Hf₀.₅Zr₀.₅O₂ and ZrO₂ on one electrode, beyond the usual shift between those films, 30% of the barriers differed by over 0.25 eV (14% of their mean), and the worst by 2.5 eV, which can reverse the change on switching. So such a difference may come from the face that was found, and not from the film or electrode."], "members": [{"member": "AlN", "note": "Its cell has 8 Å², with an electrode strained by up to 2%.", "r²SCAN+rVV10": -0.052}, {"member": "Al₀.₆₇Sc₀.₃₃N", "note": "Its cell has 28 Å², with an electrode strained by up to 4%.", "r²SCAN+rVV10": -0.017}, {"member": "Al₀.₇₅Sc₀.₂₅N", "note": "Its cell has 36 Å², with an electrode strained by up to 3%.", "r²SCAN+rVV10": -0.027}, {"member": "Al₀.₇₅Y₀.₂₅N", "note": "Its cell has 37 Å², with an electrode strained by up to 6%.", "r²SCAN+rVV10": -0.034}, {"member": "GaN", "note": "Its cell has 9 Å², with an electrode strained by up to 1%. ", "r²SCAN+rVV10": -0.029}, {"member": "Ga₀.₆₇Sc₀.₃₃N", "note": "Its cell has 28 Å², with an electrode strained by up to 5%.", "r²SCAN+rVV10": -0.012}, {"member": "ZnO", "note": "Its cell has 9 Å², with an electrode strained by up to 2%. It has doubts on the k-mesh. ", "r²SCAN+rVV10": -0.088}, {"member": "Zn₀.₆₇Mg₀.₃₃O", "note": "Its cell has 27 Å², with an electrode strained by up to 3%. It has doubts on the k-mesh and carriers that may spill into the film in r²SCAN+rVV10.", "r²SCAN+rVV10": -0.095}]}, {"quantity": "the field along the polarisation, in MV/cm", "methods_and_checks": ["Each is a shorted, periodic stack at 0 K, relaxed in r²SCAN+rVV10 in VASP from one domain, with interfaces that the learned potential PET-MAD proposed. The other methods are single points on that structure. The electrodes are strained onto the film, by amounts and in cells that can differ between members. An alloy is one ordered arrangement. A stack with an electrode of pure Fe, Co or Ni has collinear spin, and any other has no spin, even if it's magnetic. A barrier is the distance from the Fermi level to the film's band edge, extrapolated to its outermost cations along the straight line of the electrostatic potential at its middle's atoms, whose slope is the field. In a polar (001) fluorite that line is fitted with a tail from each face, which falls to 31% a plane, so its field is the one that the middle would have without the faces' distortions. A cubic electrode on a perovskite starts from one registry in both polarities, and otherwise each polarity has its own lowest interfaces. A change in their bonding can outweigh the imperfect screening, and reverse the sign. The barriers' changes on switching also miss our mark. Eight are a mean of 0.7 eV (130%) from measured ones, which is worse than guessing no change. SrRuO₃'s screening length on BaTiO₃ is 2.1 and 3.4 times two measured ones. An electrode twice as thick moved two stacks' changes by 0.05 eV (14 and 10%). Faces of nearly the same energy can have very different barriers, and the search can miss a lower one. Between HfO₂, Hf₀.₅Zr₀.₅O₂ and ZrO₂ on one electrode, beyond the usual shift between those films, 30% of the barriers differed by over 0.25 eV (14% of their mean), and the worst by 2.5 eV, which can reverse the change on switching. So such a difference may come from the face that was found, and not from the film or electrode."], "members": [{"member": "AlN", "note": "Its cell has 8 Å², with an electrode strained by up to 2%.", "r²SCAN+rVV10": 9.62, "PBEsol": 8.98, "LDA": 8.9, "RPBE": 9.16, "TASK": 10.67}, {"member": "Al₀.₆₇Sc₀.₃₃N", "note": "Its cell has 28 Å², with an electrode strained by up to 4%.", "r²SCAN+rVV10": 2.4, "PBEsol": 2.13, "LDA": 1.98, "RPBE": 2.14, "TASK": 2.67}, {"member": "Al₀.₇₅Sc₀.₂₅N", "note": "Its cell has 36 Å², with an electrode strained by up to 3%.", "r²SCAN+rVV10": 4.28, "PBEsol": 3.95, "LDA": 3.8, "RPBE": 3.98, "TASK": 4.78}, {"member": "Al₀.₇₅Y₀.₂₅N", "note": "Its cell has 37 Å², with an electrode strained by up to 6%.", "r²SCAN+rVV10": 5.15, "PBEsol": 4.58, "LDA": 4.51, "RPBE": 4.7, "TASK": 5.88}, {"member": "GaN", "note": "Its cell has 9 Å², with an electrode strained by up to 1%. ", "r²SCAN+rVV10": 4.96, "PBEsol": 4.35, "LDA": 4.16, "RPBE": 4.53}, {"member": "Ga₀.₆₇Sc₀.₃₃N", "note": "Its cell has 28 Å², with an electrode strained by up to 5%.", "r²SCAN+rVV10": 1.82, "PBEsol": 1.6, "LDA": 1.46, "RPBE": 1.64}, {"member": "ZnO", "note": "Its cell has 9 Å², with an electrode strained by up to 2%. It has doubts on the k-mesh. ", "r²SCAN+rVV10": 10.23, "PBEsol": 8.0, "LDA": 7.93, "RPBE": 9.0}, {"member": "Zn₀.₆₇Mg₀.₃₃O", "note": "Its cell has 27 Å², with an electrode strained by up to 3%. It has doubts on the k-mesh and carriers that may spill into the film in r²SCAN+rVV10.", "r²SCAN+rVV10": 10.7, "PBEsol": 9.31, "LDA": 9.18, "RPBE": 9.94}], "agreement": {"margin": 0.3, "all methods": {"on_each_member's_sign": {"agree": 8, "disagree": 0}, "on_each_pair's_order": {"agree": 25, "disagree": 1, "too_close_to_tell": 2}}, "PBEsol against r²SCAN+rVV10": {"on_each_member's_sign": {"agree": 8, "disagree": 0}, "on_each_pair's_order": {"agree": 26, "disagree": 1, "too_close_to_tell": 1}, "mean_difference": -0.782, "mean_absolute_difference_as_percent_of_the_mean_size": 12.7, "mean_absolute_difference_in_changes_between_members_as_percent_of_their_mean_size": 17.6}, "LDA against r²SCAN+rVV10": {"on_each_member's_sign": {"agree": 8, "disagree": 0}, "on_each_pair's_order": {"agree": 25, "disagree": 1, "too_close_to_tell": 2}, "mean_difference": -0.905, "mean_absolute_difference_as_percent_of_the_mean_size": 14.7, "mean_absolute_difference_in_changes_between_members_as_percent_of_their_mean_size": 17.1}, "RPBE against r²SCAN+rVV10": {"on_each_member's_sign": {"agree": 8, "disagree": 0}, "on_each_pair's_order": {"agree": 26, "disagree": 0, "too_close_to_tell": 2}, "mean_difference": -0.509, "mean_absolute_difference_as_percent_of_the_mean_size": 8.3, "mean_absolute_difference_in_changes_between_members_as_percent_of_their_mean_size": 8.8}, "TASK against r²SCAN+rVV10": {"on_each_member's_sign": {"agree": 4, "disagree": 0}, "on_each_pair's_order": {"agree": 6, "disagree": 0}, "mean_difference": 0.638, "mean_absolute_difference_as_percent_of_the_mean_size": 11.9, "mean_absolute_difference_in_changes_between_members_as_percent_of_their_mean_size": 11.4}}}]}